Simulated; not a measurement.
{"formula": "MgTi2O5", "space_group": "Cmcm", "property": "point defect", "of": {"defect": "interstitial O"}, "method": {"name": "HSE06 supercell at one k-point, with the atoms held where r²SCAN left them after a search in PBEsol, and corrected for its size", "program": "VASP 6.6.1, with our DFT code for the band gap and the permittivities, and pydefect 0.10.1 for the correction", "known_error": "This sort of defect wasn't checked systematically, but donors' levels deeper than 0.1 eV were 0.3 eV from measured ones on average, and anion vacancies' 0.5 eV."}, "notes": ["Charges from +4 to −2 were calculated, in a supercell of 80 atoms whose images lie 9.7 Å apart. There, at one mean-value k-point, away from Γ, VASP relaxed 24 defect structures with PBEsol, and then, with r²SCAN, the best at each charge that the defect held. A relaxation stops, often at its first step in the second functional, once it is predicted to gain under 4 meV more in the first or 8 meV in the second, and that gain is counted. One that runs out of steps may have up to 50 meV left. The size correction (after Kumagai and Oba) uses a static permittivity of 19 to 27 by axis.", "Each charge's spin was chosen in PBEsol, at a k-point that splits degenerate levels, so a higher one may be the true one. Only its likeliest places were calculated, so a lower one may have been missed. Only the nearest neighbours are listed, so longer bonds may be left out.", "The remaining notes are on the crystal's structure and ground state.", "In a wide-gap oxide of Ti, V, Nb, Ta, Mo or W, the gap in r²SCAN is typically 0 to 15% below the measured edge of absorption, by our tests."], "caution": "Some of these results are doubtful; see the notes after them.", "values": {"host_band_gap_eV": 4.48, "stable_charges": [3, 2, 1, 0, -2], "transition_levels": [{"charges": "+3/+2", "above_valence_band_eV": 0.49, "below_conduction_band_eV": 4.0}, {"charges": "+2/+1", "above_valence_band_eV": 1.07, "below_conduction_band_eV": 3.41}, {"charges": "+1/0", "above_valence_band_eV": 1.29, "below_conduction_band_eV": 3.19}, {"charges": "0/-2", "above_valence_band_eV": 3.17, "below_conduction_band_eV": 1.31}]}, "structure": {"cell": {"a": 3.729, "b": 9.725, "c": 10.015}, "sites": [["Mg", "4c", 0, 0.196, 0.25], ["Ti", "8f", 0, 0.1328, 0.5672], ["O", "4c", 0, 0.7832, 0.25], ["O", "8f", 0, 0.0465, 0.113], ["O", "8f", 0, 0.3137, 0.0623]], "relaxed_in": "r²SCAN", "starting_structure": "a calculated one from the Materials Project"}, "ground_state": {"method": "r²SCAN", "program": "our DFT code", "energy_above_hull_meV_per_atom": 0, "magnetic_order": "none"}, "notes_on_the_results": {"notes": ["VASP then ran HSE06 on seven of the defect's structures and on the perfect cell, with the atoms held. Those are the states that were stable in r²SCAN or might become so, and the hybrid hasn't tested any other charge. The valence-band top is the perfect cell's highest level, moved by r²SCAN's step from its k-point to the true top, and the gap of 4.5 eV is HSE06's by our DFT code.", "As the Fermi level rises through the gap, the defect's charge goes from +3 to +2, then +1, then 0, then −2. (+3/+2) lies 0.49 eV above the valence-band top and 4.00 eV below the conduction-band bottom. (+2/+1) lies 1.07 eV above the valence-band top and 3.41 eV below the conduction-band bottom. (+1/0) lies 1.29 eV above the valence-band top and 3.19 eV below the conduction-band bottom. (0/−2) lies 3.17 eV above the valence-band top and 1.31 eV below the conduction-band bottom. It takes more than one electron at once (negative U), and there the charge −1 lies 0.85 eV higher.", "Counting from the valence-band top, the study from r²SCAN's energies, in the same gap, has (+4/+3) at 0.00 eV; (+3/+2) at 0.43 eV; (+2/+1) at 0.85 eV; (+1/0) at 1.13 eV; (0/−2) at 3.01 eV. Not all of that study's levels are settled.", "At a charge of −2, it has 2 Ti at 1.86 to 1.97 Å. At a charge of 0, it has 1 O at 1.50 Å, and one O atom has moved 0.8 Å away from it. At a charge of +1, with one unpaired electron and 87% of the atoms' spin on two O, it has 1 O at 1.35 Å, and one O atom has moved 0.7 Å away from it. At a charge of +2, it has 2 O at 1.47 Å. At a charge of +3, with one unpaired electron and 87% of the atoms' spin on three O, it has 2 O at 1.36 Å, and one O atom has moved 1.0 Å towards it.", "At a charge of +2, HSE06 leaves a force of 1.4 eV/Å, net of any in the perfect cell, on an atom, so that state might gain up to some tenths of an eV by relaxing.", "The charge +1 is stable by only 0.11 eV, which is within this method's error, so it may not be stable at all. In the study in r²SCAN, the last hole at a charge of +3 is bound hardly more deeply, if at all, than one that traps itself in the perfect crystal, which gains 0.59 eV with its self-interaction avoided. So it may belong or pass to the host, and that charge may not be stable. In such a compound of Ti, HSE06's gap may be too wide as well as too narrow, and the levels' depths err with it."]}, "run_times": {"this_property": ["Our DFT code, r²SCAN single point (16 atoms, 48 k-points): 5 s on 4 vCPUs (AMD EPYC).", "Our DFT code, HSE06 single point with band energies (16 atoms, 30 k-points, bands at 3 k-points): 40 s on 16 vCPUs (AMD EPYC).", "Our DFT code, r²SCAN single point with band energies (16 atoms, 108 k-points, bands at 4 k-points): 7 s on 4 vCPUs (AMD EPYC).", "Our DFT code, r²SCAN DFPT Γ-point phonons, permittivity and Born charges with their ground state (16 atoms, 48 k-points, further k-points of its own for the field's response): 28 s on 16 vCPUs (AMD EPYC).", "pydefect, finite-size charge corrections, 31 runs: 2 to 3 s each on 4 vCPUs (AMD EPYC), summing to 74 s.", "Its runs, timed or not, include those on the perfect crystal, and the semilocal search for the defect's structures."]}}